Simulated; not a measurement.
{"formula": "Cu3Se2", "space_group": "P-42_1m", "property": "relaxed structure and formation energy", "method": {"name": "r²SCAN", "program": "our DFT code", "known_error": "On compounds other than oxides and halides in our tests, it missed measured formation enthalpies by 0.06 eV per atom and volumes by 1.6% on average. Its competing phases and elements may have used any of our builds. Put on one zero, their energies agreed within 0.13 meV per atom in nine of ten, but about one magnetic run in fifty ended in another state."}, "notes": ["A learned potential took the relaxation's first steps, and DFT finished it. No distortion of lower symmetry was looked for, except any that an order of spins or orbitals brings, so the crystal may be unstable against one.", "The hull is built from a list of measured and predicted phases of these elements, in the same method. Most of those were relaxed by a learned potential and then loosely by DFT, which in a few left the potential's cell as it was.", "In our tests the cohesive energies of 22 transition metals missed by 0.4 eV per atom on average, and a compound carries its elements' errors in proportion.", "The states at the Fermi level are averaged over about 0.1 eV.", "A label such as Cu1 counts that element's sites, in the structure's order.", "The formation energy is relative to fcc Cu and trigonal Se."], "caution": "Some of these results are doubtful; see the notes after them.", "structure": {"cell": {"a": 6.336, "c": 4.32}, "sites": [["Cu", "2a", 0, 0, 0], ["Cu", "4e", 0.145, 0.645, 0.2396], ["Se", "4e", 0.2697, 0.7697, 0.7356]], "relaxed_in": "r²SCAN", "before_relaxation": {"source": "a measured one from the Crystallography Open Database", "space_group": "P-42_1m", "cell": {"a": 6.402, "c": 4.279}, "sites": [["Cu", "2a", 0, 0, 0], ["Cu", "4e", 0.147, 0.647, 0.219], ["Se", "4e", 0.272, 0.772, 0.736]]}}, "values": {"formation_energy_eV_per_atom": -0.191, "energy_above_hull_meV_per_atom": 0, "cohesive_energy_eV_per_atom": 3.54, "band_gap_eV": 0.0, "states_at_fermi_level_per_eV_per_atom": 0.77, "unenhanced_sommerfeld_coefficient_mJ_per_K2_per_mol_of_atoms": 1.82, "density_g_per_cm3": 6.68, "volume_Å3_per_atom": 17.34, "magnetic_order": "ferromagnetic", "kind_of_order_is_decided_in_this_method": false, "net_moment_μB_per_formula_unit": 0.55, "dimensions_of_bonding": 3, "is_polar": false, "nearest_neighbours_Å": {"Cu–Se": 2.42}, "neighbours": {"Cu1": "4 Se at 2.52 Å and 4 Cu at 2.64 Å [CuSe₄ tetrahedron, angles 102 to 126°]", "Cu2": "4 Se (1 at 2.42, 2 at 2.44 and 1 at 2.45 Å) and 3 Cu (1 at 2.60 and 2 at 2.64 Å) [CuSe₄ tetrahedron, angles 102 to 125°]", "Se": "6 Cu at 2.42 to 2.52 Å"}, "lowest_mixture_of_other_formulas": [{"formula": "CuSe", "space_group": "P-3m1", "share_of_atoms": 0.8, "formation_energy_eV_per_atom": -0.203, "structure_is_from": "our own calculations"}, {"formula": "Cu", "share_of_atoms": 0.2}], "energy_above_that_mixture_meV_per_atom": -29}, "measured": ["Measured at an unlisted temperature: a = 6.402 Å and c = 4.279 Å (Heyding and Murray, Canadian Journal of Chemistry, 1976; COD 9009856). The relaxed volume is 1.1% smaller. In the measured cell, the relaxed fractional coordinates put every atom within 0.09 Å of its measured place.", "The measured enthalpy of formation is −0.205 eV per atom, at 298 K, by calorimetry, taken here to be of the form with space group P-42_1m (quoted by Tang et al., Metals, 2022).", "The measured hardness is 0.981 GPa, a Vickers hardness, under 1 N, the highest measured (quoted by Mindat).", "A measured enthalpy of formation is usually for about 298 K, and from the elements in their standard states. It includes zero-point motion and the heat that the compound and its elements take up from 0 K, which a calculated formation energy leaves out.", "Measured: density 6.604 g/cm³ (umangite, X-ray density).", "Measured: formation enthalpy -96.8 kJ/mol (298.15 K, mean of direct synthesis calorimetry and electrochemical cell results).", "Measured: formation enthalpy -96.8 kJ/mol (298 K).", "Measured: volume 17.56 Å³/atom (diffraction).", "Measured: volume 17.54 Å³/atom (diffraction)."], "notes_on_the_results": {"notes": ["Through its 4 Se, Cu1 shares edges with 4 Cu, and corners with 12 Cu (Cu–Se–Cu 112 to 125°). Through its 4 Se, Cu2 shares edges with 3 Cu, and corners with 14 Cu (Cu–Se–Cu 110 to 125°).", "An estimate puts this formula's other structure higher. It rests on a stored DFT result in VASP's r²SCAN+rVV10, shifted by a fit to the scale of our DFT code's r²SCAN. Only the shift depends on a structure that a learned potential relaxed. The nearest is in space group P4mm, and is estimated to lie about 60 meV per atom higher.", "The relaxed crystal is itself among the listed phases, one from the Materials Project, and the Materials Project or the COD lists a sample in its space group.", "The magnetic order is undecided, since the lowest states are too close to rank with confidence. DFT often gives a metal weak moments that the real one lacks, so this one's may not be real."]}, "run_times": {"relaxation_and_ground_state": ["Our DFT code, r²SCAN single point, 8 runs (10 atoms): from 11 s (250 k-points, light settings) to 55 s (504 k-points, spin-polarised) on 4 vCPUs (AMD EPYC), summing to 3.5 min.", "Our DFT code, r²SCAN single point, 4 runs (spin-polarised, light settings): from 16 s (20 atoms, 150 k-points) to 26 s (10 atoms, 250 k-points) on 16 vCPUs (AMD EPYC), summing to 84 s.", "Our DFT code, r²SCAN relaxation, 2 runs (10 atoms, 4 steps): 16 s (504 k-points) and 19 s (216 k-points, spin-polarised) on 16 vCPUs (AMD EPYC).", "Our DFT code, r²SCAN single point with band energies (10 atoms, 504 k-points, bands at 153 k-points, spin-polarised): 37 s on 16 vCPUs (AMD EPYC).", "Together these used 55 vCPU-minutes."]}}